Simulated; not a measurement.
{"formula": "Ba5Pt2O9", "space_group": "P321", "property": "point defect", "of": {"defect": "F on O's site", "site": ["O", "6g", 0.1764, 0.4938, 0.4664]}, "method": {"name": "r²SCAN supercell at one k-point, searched from several starting structures in PBEsol, corrected for its size, and set against HSE06's band edges", "program": "VASP 6.6.1, with our DFT code for the band edges and the permittivity, and pydefect 0.10.1 for the correction"}, "notes": ["The band edges are HSE06's, by our DFT code, 3.7 eV apart. Aligned by the mean electrostatic potential, HSE06's valence-band top lies 0.85 eV below r²SCAN's, and its conduction-band bottom 0.47 eV above r²SCAN's, whose gap is 2.35 eV with the supercell's settings. These values leave out spin–orbit coupling, which narrows the ground state's gap by 0.12 eV. Unless it is said below, a deep level stays put while those edges move, so its depth changes by that edge's shift.", "The remaining notes are on the crystal's structure and ground state.", "In our tests on compounds of Rh, Ir, Pd, Pt or Au with oxygen or a halogen, the gap in r²SCAN was typically 30 to 50% narrower than HSE06's, which may itself be too wide.", "With spin–orbit coupling a gap in r²SCAN is usually too narrow, so it needn't be nearer the real one than the gap without."], "caution": "Some of these results are doubtful; see the notes after them.", "structure": {"cell": {"a": 10.188, "c": 8.926}, "sites": [["Ba", "1a", 0, 0, 0], ["Ba", "2d", "1/3", "2/3", 0.2466], ["Ba", "3e", 0.6339, 0, 0], ["Ba", "3f", 0.6697, 0, 0.5], ["Ba", "6g", 0.0313, 0.3347, 0.7361], ["Pt", "2c", 0, 0, 0.3458], ["Pt", "2d", "1/3", "2/3", 0.5912], ["Pt", "2d", "1/3", "2/3", 0.9001], ["O", "3f", 0.1484, 0, 0.5], ["O", "6g", 0.0069, 0.8329, 0.2215], ["O", "6g", 0.1718, 0.6497, 0.7458], ["O", "6g", 0.1754, 0.4897, 0.0251], ["O", "6g", 0.1764, 0.4938, 0.4664]], "relaxed_in": "r²SCAN", "starting_structure": "a calculated one from the Materials Project"}, "values": {"stable_charges": null, "transition_levels": null, "formation_energy_with_fermi_level_at_valence_band_top_eV": null, "formation_energy_with_fermi_level_in_mid_gap_eV": null}, "ground_state": {"method": "r²SCAN", "program": "our DFT code", "energy_above_hull_meV_per_atom": 0, "magnetic_order": "none"}, "notes_on_the_results": {"notes": ["Charges from +1 to −1 were calculated, in a supercell of 96 atoms whose images lie 10.2 Å apart. There, at one mean-value k-point, away from Γ, VASP relaxed 13 defect structures with PBEsol, and then, with r²SCAN, the best at each charge that the defect held. A relaxation stops, often at its first step in the second functional, once it is predicted to gain under 4 meV more in the first or 8 meV in the second, and that gain is counted. One that runs out of steps may have up to 50 meV left. The size correction (after Kumagai and Oba) uses a static permittivity of 16.1 to 19.2 by axis. Of three sites it is on the one that is lowest at a charge of +1, by 0.06 and 0.81 eV in PBEsol. Its other charges were started only there, and on another site its levels may differ. Of the five sites that O has, only three were calculated.", "The defect's levels aren't settled, since at a charge of −1 a run didn't finish or didn't settle.", "The study goes on without counting those runs of the defect, so none of the numbers below is settled. As the Fermi level rises through the gap, the defect's charge goes from +1 to −1. (+1/−1) lies 1.63 eV above the valence-band top and 2.05 eV below the conduction-band bottom. It takes more than one electron at once, but there the charge 0 lies 0.03 eV higher, so near that a negative U isn't shown. A missing state could only deepen the donor level.", "At a charge of +1, it has 1 Pt at 2.10 Å and 4 Ba at 2.62 to 2.96 Å, where O had 1 Pt at 2.02 Å and 4 Ba at 2.59 to 2.87 Å. At a charge of −1, it has 4 Ba at 2.44 to 2.67 Å and 2 O at 2.58 to 2.88 Å, where O had 1 Pt at 2.02 Å and 4 Ba at 2.59 to 2.87 Å (of which 1 Ba is now 4.65 Å away and 1 Pt is now 3.51 Å away), and lies 2.3 Å off the site.", "Formation energy, not settled: 1.40 eV with the Fermi level in mid-gap (−0.02 eV at the valence-band top and −0.44 eV at the conduction-band bottom), under the conditions of growth that favour the defect most, with chemical potentials, counted from the elements at 0 K, of −4.17 eV for F and −1.50 eV for O, in equilibrium with solid BaF₂ from the Materials Project, solid Ba₂PtO₃ (structure by analogy) and solid Ba₄Pt₃O₉ from the Materials Project. Where the energy is below zero, the defect would form until it had moved the Fermi level.", "At a charge of +1 the defect can capture an electron from the conduction-band bottom, which frees 2.02 eV. Its luminescence isn't settled, since the run at a charge of 0 with the atoms held didn't finish. This capture is at the level (+1/0), 1.65 eV above the valence-band top and 2.02 eV below the conduction-band bottom. That isn't among the levels above, since the state at a charge of 0 misses being stable by 0.03 eV where it comes nearest. In that state, with one unpaired electron and 88% of the atoms' spin on one Pt and one O, it has 1 Pt at 2.53 Å, 5 Ba at 2.55 to 3.38 Å and 2 O at 2.74 to 2.99 Å, where O had 1 Pt at 2.02 Å, 5 Ba at 2.59 to 3.12 Å and 1 O at 3.17 Å, and lies 0.4 Å off the site.", "At a charge of −1 at least one starting structure didn't settle, or rearranged the whole cell, and is left out.", "At a charge of −1 it has moved so far that it is really an interstitial beside a vacancy. Only the nearest neighbours are listed, so longer bonds may be left out.", "The remaining notes are on the crystal's structure and ground state.", "The ground state's band edges weren't searched for again with spin–orbit coupling, so its gap with that may be too wide."], "on_the_method": {"known_error": "Twenty donors' levels were 0.15 eV from measured ones on average, but the seven deeper than 0.1 eV were 0.4 off and the worst 1.4; formation energies were 0.5 eV off for Schottky and Frenkel pairs, nearly all in halides, and a like calculation of neutral oxygen vacancies was 0.8 eV off."}}, "run_times": {"this_property": ["Our DFT code, r²SCAN single point (48 atoms, 18 k-points): 55 s on 4 vCPUs (AMD EPYC).", "Our DFT code, HSE06 single point with band energies (48 atoms, 18 k-points, bands at 1 k-point): 6.2 min on 32 vCPUs (AMD EPYC).", "Our DFT code, r²SCAN single point with band energies (48 atoms, 36 k-points, bands at 4 k-points): 20 s on 16 vCPUs (AMD EPYC).", "Our DFT code, r²SCAN DFPT Γ-point phonons, permittivity and Born charges with their ground state (48 atoms, 3×3×3 k-mesh, further k-points of its own for the field's response): 7.3 min on 16 vCPUs (AMD EPYC).", "pydefect, finite-size charge corrections, 11 runs: 2 to 3 s each on 4 vCPUs (AMD EPYC), summing to 29 s.", "Its runs, timed or not, include those on the perfect crystal, and any on an element, but not those behind its hull of competing phases."]}}